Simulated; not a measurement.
{"formula": "CsEuZnO3", "space_group": "Cmcm", "property": "band gap", "method": {"name": "HSE06, without phonons or spin–orbit coupling", "program": "dft", "known_error": "We have no test on trivalent europium, whose empty 4f level may set the gap, and in our tests on three chalcogenides of divalent europium, whose gaps start from 4f levels, HSE06 was 1 to 1.5 eV narrower than the measured gap."}, "notes": ["The least direct gap is taken within one spin.", "HSE06's band edges were sought on its k-mesh, at points where the ground state's bands lie at or near their edges, and where its own levels pointed to a narrower gap. So a place that symmetry doesn't fix is usually taken from those bands, and is only rough.", "HSE06 with spin–orbit coupling isn't set up here for magnets.", "Spin–orbit coupling, which is left out, splits a partly filled f shell, and may change this gap markedly.", "Coordinates of k are in the reciprocal axes of the conventional cell.", "The remaining notes are on the crystal's structure and ground state.", "r²SCAN puts Eu's filled 4f levels too high, which narrows the gap of a compound of divalent Eu or closes it, and its volume can be 5% too small. It also binds trivalent Eu too weakly, by about 0.6 eV for each Eu atom beyond its usual error, in our test against measurement.", "r²SCAN can choose the wrong magnetic order, or give one to a crystal that really has none."], "caution": "The crystal's structure or ground state is in some doubt; see the notes after the results.", "values": {"band_gap_eV": 3.24, "gap_type": "indirect", "valence_top_at": "Γ", "conduction_bottom_at": "near k = (0.46, 0.01, 0.31)", "least_direct_gap_eV": 3.44, "least_direct_gap_at": "near k = (0, 0.27, 0)", "band_gap_with_spin_orbit_eV": null}, "structure": {"cell": {"a": 3.621, "b": 13.175, "c": 9.45}, "sites": [["Cs", "4c", 0, 0.2684, 0.25], ["Eu", "4a", 0, 0, 0], ["Zn", "4c", 0, 0.5429, 0.25], ["O", "4c", 0, 0.9652, 0.25], ["O", "8f", 0, 0.3982, 0.5648]], "relaxed_in": "r²SCAN", "starting_structure": "a calculated one, made by putting other elements into a structure from the Materials Project or the Crystallography Open Database and relaxing it with the learned potential PET-OMat"}, "ground_state": {"method": "r²SCAN", "program": "dft", "energy_above_hull_meV_per_atom": 17, "band_gap_eV": 0.42, "magnetic_order": "ferromagnetic", "kind_of_order_is_decided_in_this_method": false}, "notes_on_the_results": {"notes": ["Both edges belong to the majority spin.", "The remaining notes are on the crystal's structure and ground state.", "Its Eu has a moment of about 6 μB, which marks it as trivalent, or nearly so. The real trivalent ion has no moment in its ground state, since its orbital moment, which is left out here, cancels its spin. r²SCAN also puts its one empty majority-spin 4f level at or just above the Fermi level, which closes any real gap or makes it far too narrow.", "The magnetic order is undecided, since the lowest states are too close to rank with confidence."]}, "run_times": {"this_property": ["HSE06 single point with band energies (12 atoms, 48 k-points, bands at 4 k-points, spin-polarised): 41 s on 16 vCPUs (AMD EPYC)."]}}